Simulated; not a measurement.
{"formula": "Tl2SrCl4", "space_group": "P4_122", "property": "Bader charges", "method": {"name": "r²SCAN+rVV10, with Bader's analysis of the density", "program": "our DFT code", "known_error": "In our tests on over 100 crystals, our DFT code's and VASP's mean charges of an element differed by 0.01 e in the median, and by about 0.3 e at most, in perchlorates, where our DFT code's match a calculation with all the electrons."}, "notes": ["A Bader charge is not an oxidation state: in a salt it's usually smaller, and in an alloy it also counts how the atoms share the space.", "Our own script averages the atoms' charges, and gives any maximum of the density on a bond between two like atoms of a non-metal or metalloid to those atoms.", "The values leave out spin–orbit coupling.", "The remaining notes are on the crystal's structure and ground state.", "Without spin–orbit coupling, the gap in r²SCAN+rVV10 of a halide of Tl or Pb is typically about 10% too narrow.", "With spin–orbit coupling a gap in r²SCAN+rVV10 is usually too narrow, so it needn't be nearer the real one than the gap without."], "caution": "The crystal's structure or ground state is in some doubt; see the notes after the results.", "structure": {"cell": {"a": 9.724, "c": 9.539}, "sites": [["Tl", "4a", 0, 0.2256, 0], ["Tl", "4c", 0.2533, 0.2533, 0.375], ["Sr", "4b", 0.5, 0.2417, 0], ["Cl", "8d", 0.0593, 0.279, 0.6849], ["Cl", "8d", 0.2682, 0.4291, 1.0414]], "relaxed_in": "r²SCAN+rVV10", "starting_structure": "a calculated one from the Alexandria database"}, "values": {"mean_charges_e": {"Tl": 0.75, "Sr": 1.62, "Cl": -0.78}, "mean_basin_volumes_Å3": {"Tl": 32.1, "Sr": 18.8, "Cl": 34.6}}, "ground_state": {"method": "r²SCAN+rVV10", "program": "our DFT code", "energy_above_hull_meV_per_atom": 80, "magnetic_order": "none"}, "notes_on_the_results": {"notes": ["The remaining notes are on the crystal's structure and ground state.", "The crystal's relaxation moved far from the starting structure."]}, "run_times": {"this_property": ["Our DFT code, r²SCAN+rVV10 single point with Bader charges (28 atoms, 54 k-points): 34 s on 16 vCPUs (Intel Xeon)."]}}